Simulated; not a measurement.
{"formula": "Ba6RhPd2", "space_group": "Pnnm", "property": "relaxed structure and formation energy", "method": {"name": "r²SCAN", "program": "dft", "known_error": "On alloys and other crystals with few anions or none in our tests, it missed measured formation enthalpies by 0.05 eV per atom and volumes by 1.5% on average. Its competing phases and elements may have used any of our builds. Put on one zero, their energies agreed within 0.13 meV per atom in nine of ten, but about one magnetic run in fifty ended in another state."}, "notes": ["A learned potential took the relaxation's first steps, and DFT finished it. No distortion of lower symmetry was looked for, except any that an order of spins or orbitals brings, so the crystal may be unstable against one.", "The hull is built from a list of measured and predicted phases of these elements, in the same method. Most of those were relaxed by a learned potential and then loosely by DFT, which in a few left the potential's cell as it was.", "In our tests the cohesive energies of 22 transition metals missed by 0.4 eV per atom on average, and a compound carries its elements' errors in proportion.", "The states at the Fermi level are averaged over about 0.1 eV.", "A label such as Ba1 counts that element's sites, in the structure's order.", "The formation energy is relative to bcc Ba, fcc Rh and fcc Pd (ferromagnetic in r²SCAN, unlike the real metal; the moments lower that metal by about 10 meV per Pd atom).", "Our list of phases has no other structure of this formula, so none was compared."], "caution": "Some of these results are doubtful; see the notes after them.", "structure": {"cell": {"a": 7.543, "b": 7.875, "c": 13.364}, "sites": [["Ba", "4g", 0.216, 0.3234, 0], ["Ba", "8h", 0.235, 0.8356, 0.1624], ["Rh", "2a", 0, 0, 0], ["Pd", "4f", 0, 0.5, 0.1789]], "relaxed_in": "r²SCAN", "before_relaxation": {"source": "a calculated one from the Alexandria database", "space_group": "Pnnm", "cell": {"a": 7.508, "b": 7.95, "c": 13.519}, "sites": [["Ba", "4g", 0.2223, 0.3251, 0], ["Ba", "8h", 0.2371, 0.8348, 0.1626], ["Rh", "2a", 0, 0, 0], ["Pd", "4f", 0, 0.5, 0.1769]]}}, "values": {"formation_energy_eV_per_atom": -0.37, "energy_above_hull_meV_per_atom": 11, "cohesive_energy_eV_per_atom": 3.24, "band_gap_eV": 0.0, "states_at_fermi_level_per_eV_per_atom": 0.63, "unenhanced_sommerfeld_coefficient_mJ_per_K2_per_mol_of_atoms": 1.48, "density_g_per_cm3": 4.77, "volume_Å3_per_atom": 44.1, "magnetic_order": "ferromagnetic", "kind_of_order_is_decided_in_this_method": false, "net_moment_μB_per_formula_unit": 0.32, "dimensions_of_bonding": 3, "is_polar": false, "nearest_neighbours_Å": {"Ba–Rh": 3.02, "Ba–Pd": 3.19}, "neighbours": {"Ba1": "1 Rh at 3.02 Å and 2 Pd at 3.21 Å", "Ba2": "1 Rh at 3.09 Å and 2 Pd at 3.19 Å", "Rh": "6 Ba (2 at 3.02 and 4 at 3.09 Å) [octahedron]", "Pd": "6 Ba (4 at 3.19 and 2 at 3.21 Å) [octahedron, angles 83 to 97°]"}, "lowest_mixture_of_other_formulas": [{"formula": "Ba3Rh", "space_group": "C2/m", "share_of_atoms": 0.444, "formation_energy_eV_per_atom": -0.224, "structure_is_by_analogy": true}, {"formula": "Ba2Pd", "space_group": "R3m", "share_of_atoms": 0.333, "formation_energy_eV_per_atom": -0.452, "structure_is_from": "OQMD"}, {"formula": "BaPd", "space_group": "P6_3/mmc", "share_of_atoms": 0.222, "formation_energy_eV_per_atom": -0.589, "structure_is_from": "the Materials Project"}], "energy_above_that_mixture_meV_per_atom": 11}, "notes_on_the_results": {"notes": ["The relaxed crystal is itself among the listed phases, one from Alexandria.", "The magnetic order is undecided, since no order with opposed spins was tried. DFT often gives a metal weak moments that the real one lacks, so this one's may not be real."]}, "run_times": {"relaxation_and_ground_state": ["The learned potential PET-MAD, first guess at the structure, which DFT may not use (18 atoms): 10 s on 4 vCPUs (Intel Xeon).", "r²SCAN single point, 2 runs (18 atoms): 28 s (48 k-points, light settings) and 49 s (18 k-points, spin-polarised) on 4 vCPUs (AMD EPYC).", "r²SCAN single point, 2 runs (18 atoms, 48 k-points, spin-polarised, light settings): 23 s each on 16 vCPUs (AMD EPYC).", "r²SCAN relaxation, 2 runs (18 atoms, spin-polarised): 98 s (75 k-points, 5 steps) and 1.9 min (120 k-points, 2 steps) on 16 vCPUs (AMD EPYC).", "r²SCAN single point with band energies (18 atoms, 120 k-points, bands at 87 k-points, spin-polarised): 2.3 min on 16 vCPUs (AMD EPYC).", "Together these used 1.9 vCPU-hours."]}}